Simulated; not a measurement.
{"formula": "NiZn", "space_group": "Pm-3m", "property": "relaxed structure and formation energy", "method": {"name": "r²SCAN", "program": "dft", "known_error": "On magnetic metals in our tests, it missed measured formation enthalpies by 0.08 eV per atom and volumes by 2% on average. Its competing phases and elements may have used one too. Put on one zero, their energies agreed within 0.13 meV per atom in nine of ten, but about one magnetic run in fifty ended in another state."}, "notes": ["A learned potential took the relaxation's first steps, and DFT finished it. No distortion of lower symmetry was looked for, except any that an order of spins or orbitals brings, so the crystal may be unstable against one.", "The hull is built from a list of measured and predicted phases of these elements, in the same method. Most of those were relaxed by a learned potential and then loosely by DFT, which in a few left the potential's cell as it was.", "In our tests the cohesive energies of 22 transition metals missed by 0.4 eV per atom on average, and a compound carries its elements' errors in proportion.", "The states at the Fermi level are averaged over about 0.1 eV.", "The formation energy is relative to ferromagnetic fcc Ni and hcp Zn.", "A real form can lie above another if it is made at high pressure or temperature. DFT can also misrank two forms, as r²SCAN puts rutile above anatase, and hcp Co above bcc."], "caution": "Some of these results are doubtful; see the notes after them.", "values": {"formation_energy_eV_per_atom": -0.243, "energy_above_hull_meV_per_atom": 11, "cohesive_energy_eV_per_atom": 3.3, "band_gap_eV": 0.0, "states_at_fermi_level_per_eV_per_atom": 0.39, "unenhanced_sommerfeld_coefficient_mJ_per_K2_per_mol_of_atoms": 0.93, "density_g_per_cm3": 8.9, "volume_Å3_per_atom": 11.57, "magnetic_order": "ferromagnetic", "kind_of_order_is_decided_in_this_method": false, "net_moment_μB_per_formula_unit": 0.19, "dimensions_of_bonding": 3, "is_polar": false, "nearest_neighbours_Å": {"Ni–Zn": 2.47}, "neighbours": {"Ni": "8 Zn at 2.47 Å and 6 Ni at 2.85 Å", "Zn": "8 Ni at 2.47 Å and 6 Zn at 2.85 Å"}, "lowest_mixture_of_other_formulas": [{"formula": "Ni5Zn6", "space_group": "Immm", "share_of_atoms": 0.611, "formation_energy_eV_per_atom": -0.209, "structure_is_from": "Alexandria"}, {"formula": "Ni4Zn3", "space_group": "R-3", "share_of_atoms": 0.389, "formation_energy_eV_per_atom": -0.193, "structure_is_from": "Alexandria"}], "energy_above_that_mixture_meV_per_atom": -40}, "measured": ["Measured: volume 12.30 Å³/atom (diffraction)."], "structure": {"cell": {"a": 2.85}, "sites": [["Ni", "1a", 0, 0, 0], ["Zn", "1b", 0.5, 0.5, 0.5]], "relaxed_in": "r²SCAN", "before_relaxation": {"source": "a calculated one from the Materials Project", "space_group": "Pm-3m", "cell": {"a": 2.889}, "sites": [["Ni", "1a", 0, 0, 0], ["Zn", "1b", 0.5, 0.5, 0.5]]}}, "notes_on_the_results": {"notes": ["The crystal lies 11 meV per atom above another structure of this formula, a measured one (COD 1538139) in space group P4/mmm. That structure has a formation energy of −0.254 eV per atom and 11.6 Å³ per atom, and is listed with 2 atoms in its primitive cell. On its own mesh of k-points, that structure's gap is zero in r²SCAN.", "The relaxed crystal is itself among the listed phases, one from the Materials Project, and the Materials Project or the COD lists a sample in its space group.", "The magnetic order is undecided, since the lowest states are too close to rank with confidence. DFT often gives a metal weak moments that the real one lacks, so this one's may not be real."]}, "run_times": {"relaxation_and_ground_state": ["The learned potential PET-OMat, first guess at the structure, which DFT may not use (2 atoms): 12 s on 4 vCPUs (AMD EPYC).", "r²SCAN single point, 6 runs: from 4 s (2 atoms, 3,456 k-points, light settings) to 9 s (4 atoms, 1,728 k-points, spin-polarised, light settings) on 4 vCPUs (AMD EPYC), summing to 40 s.", "r²SCAN relaxation, 3 runs (2 atoms): from 10 s (9,826 k-points, 5 steps) to 15 s (9,826 k-points, spin-polarised, 4 steps) on 4 vCPUs (AMD EPYC), summing to 37 s.", "r²SCAN single point with band energies (2 atoms, 9,826 k-points, bands at 288 k-points, spin-polarised): 14 s on 4 vCPUs (AMD EPYC).", "Together these used 6.9 vCPU-minutes."]}}